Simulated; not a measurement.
{"formula": "Sc3MgCo8", "space_group": "R3m", "property": "plasma frequency and Fermi velocity", "method": {"name": "r²SCAN", "program": "The DFT code and BoltzTraP2 26.3.1", "known_error": "In our tests on 28 metals, its plasma frequencies missed the measured ones by 13% in the median and were mostly too high, most of all in the magnets Fe and FeSn, at 1.7 and 2.6 times the measured."}, "notes": ["BoltzTraP2 interpolated the bands from 144 irreducible k-points. The sums over the Fermi surface are at 300 K, without spin–orbit coupling. The plasma frequency is Drude's, unscreened. All electrons are taken to have one mean free path λ, which isn't calculated. Correlations that make electrons heavier are left out.", "These are the figures of the magnetic order that is given, and can change much with that order.", "The remaining notes are on the crystal's structure and ground state.", "r²SCAN can give a metal moments that are too large, or that the real one lacks, and can choose the wrong order."], "values": {"plasma_frequency_eV": 3.21, "rms_fermi_velocity_1e5_m_per_s": 2.23, "resistivity_times_mean_free_path_1e-16_ohm_m2": 13.7, "lowest_plasma_frequency_eV": 2.79, "highest_plasma_frequency_eV": 3.41, "resistivity_times_mean_free_path_along_best_axis_1e-16_ohm_m2": 12.3, "resistivity_times_mean_free_path_along_worst_axis_1e-16_ohm_m2": 17.6, "spin_polarisation_of_current_percent": 51}, "structure": {"cell": {"a": 4.877, "c": 23.757}, "sites": [["Sc", "3a", 0, 0, 0], ["Sc", "3a", 0, 0, 0.1273], ["Sc", "3a", 0, 0, 0.5046], ["Mg", "3a", 0, 0, 0.6277], ["Co", "3a", 0, 0, 0.3138], ["Co", "3a", 0, 0, 0.8146], ["Co", "9b", 0.1669, 0.8331, 0.3973], ["Co", "9b", 0.1648, 0.8352, 0.8982]], "relaxed_in": "r²SCAN", "starting_structure": "a calculated one from the Alexandria database"}, "ground_state": {"method": "r²SCAN", "program": "dft", "energy_above_hull_meV_per_atom": 0, "magnetic_order": "ferromagnetic"}, "notes_on_the_results": {"notes": ["The plasma frequency is 3.41 eV in the ab plane and 2.79 along c, with a root mean square of 3.21.", "The resistivity times λ is 12.3 × 10⁻¹⁶ Ω m² in the ab plane and 17.6 along c, with a harmonic mean of 13.7.", "The mean plasma frequency is 2.79 eV for the majority spin and 1.59 eV for the minority spin, which add in squares. In these sums the two spins have 0.22 and 0.86 states per eV and atom, with root-mean-square velocities of 4.26 and 1.24 × 10⁵ m/s. With one relaxation time, the current's spin polarisation is 51%, in favour of the majority spin."]}, "run_times": {"this_property": ["r²SCAN single point with band energies, 3 runs (12 atoms, 784 k-points, spin-polarised): from 45 s (bands at 58 k-points) to 81 s (bands at 320 k-points) on 16 vCPUs (AMD EPYC), summing to 2.9 min.", "BoltzTraP2, band interpolation and Boltzmann transport, 2 runs (12 atoms, 19 bands): 9 s (58 irreducible k-points) and 12 s (144 irreducible k-points) on 4 vCPUs (AMD EPYC).", "Together these used 48 vCPU-minutes."]}}